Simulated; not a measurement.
{"material": "Al₀.₅₆₂₅Ga₀.₄₃₇₅N/GaN on GaN(0001)", "family": "junctions of wurtzite nitrides and oxides", "design": {"substrate": "GaN", "face": "0001", "first": "Al0.5625Ga0.4375N", "second": "GaN"}, "junction": "Al₀.₅₆₂₅Ga₀.₄₃₇₅N/GaN on GaN(0001)", "substrate": "GaN", "face": "0001", "method": "VASP. Each layer is strained to the substrate's lattice and relaxed in r²SCAN+rVV10. Its band edges are HSE06's, plus the shift that spin–orbit coupling gives the valence edge in r²SCAN. A superlattice of the two, relaxed in r²SCAN, lines them up. An alloy's conduction edge is the centre of its lowest unfolded valley.", "check_against_measurements": {"summary": "Against ten measured wurtzite junctions, all with GaN or ZnO as one side, changes in the barrier for holes were worse than predicting none. That comes from ScAlN on GaN, which missed a second-hand value (Jin et al., 2020, as quoted by Lonergan et al., 2026) by 0.79 eV. Our DFT code gives the same barrier within 0.01, and the cause is unchecked. Scandium was left out of these rules after that was seen. The other nine missed by 0.07 on average, where their measured barriers average only 0.11 and none is over 0.25, so they miss the bar too. Of four barriers for electrons, two came out at about half the measured value, and one at over twice it. Larger barriers are unchecked, and the gaps weren't scored.", "properties": {"barrier for electrons": {"bar": "missed, with only four measured junctions against the six needed, which were 0.18 eV off on barriers that average 0.33", "least_change_taken_as_resolved": "0.35 eV"}, "barrier for holes": {"bar": "missed, with an error in a change of 0.25 eV, or 0.09 without one junction with scandium, where predicting no change has 0.17 and the bar is half of that", "least_change_taken_as_resolved": "0.35 eV"}}, "failed": {"barrier for holes, counting one junction with scandium, which was then left out of the family": "an error in a change of 0.25 eV, against a bar of 0.09 and 0.17 for predicting no change"}}, "limits": "The atoms are at rest and the interfaces abrupt. Each layer is taken as coherent and uniform, whether or not it could be grown so. This method's gaps are mostly too small, by up to about 0.3 eV in cubic III–V compounds, 0.5 in cubic II–VI ones and 0.9 in ZnO, so it can close a narrow gap that is really open. On this polar face the layers' polarisation gives them fields. The barriers are the steps at the interfaces, without those. An alloy's small cell can split its top valence bands without any strain, which lifts its valence edge. The small cell also mixes the valleys, so the conduction edge can lie 0.3 eV above the cell's lowest level, and is then uncertain by about 0.1. The line-up is the mean over two cuts of the alloy's cell, of which the first is shown.", "definition": "A barrier is the step in energy that a carrier meets in passing from the first layer into the second, as the mean of the superlattice's two interfaces. For electrons it is the second layer's conduction edge less the first's, and for holes the first layer's valence edge less the second's.", "barriers_eV": {"HSE06": {"electrons": -0.648, "holes": -0.344}, "HSE06 with spin–orbit coupling": {"electrons": -0.648, "holes": -0.347}}, "alignment_as_calculated": "of type I, with both carriers in the second layer, though its smaller barrier is near enough to zero for the method's error to change the type", "fields_along_0001_in_the_superlattices_layers_MV_per_cm": [2.6, -2.7], "first_layer": {"material": "Al0.5625Ga0.4375N", "cell": "one special quasirandom structure of 32 atoms", "unstrained_a_by_Vegards_law_A": 3.137, "mean_strain_in_plane_percent": 1.43, "strain_along_growth_axis_percent": -0.57, "mean_tensile_stress_in_plane_GPa": 6.7, "mean_bond_lengths_A": {"Al–N": 1.907, "Ga–N": 1.958}, "band_gap_eV": {"HSE06": 4.216, "HSE06 with spin–orbit coupling": 4.217}, "HSE06_valleys_above_conduction_edge_eV": {"Γ": [0.0], "U": [1.55, 1.55, 1.56], "K": [2.13], "M": [2.16, 2.17, 2.17]}, "r2SCAN_splitting_of_top_two_valence_bands_by_strain_and_the_cells_low_symmetry_eV": 0.149, "structure_before_relaxing": {"cell_A": [[6.364, 0.0, 0.0], [-3.182, 5.511, 0.0], [0.0, 0.0, 10.038]], "symbols": ["Al", "N", "Al", "N", "Ga", "N", "Al", "N", "Ga", "N", "Al", "N", "Al", "N", "Ga", "N", "Al", "N", "Ga", "N", "Al", "N", "Ga", "N", "Ga", "N", "Al", "N", "Al", "N", "Ga", "N"], "positions_A": [[0.0, 1.837, 1.255], [0.0, 1.837, 3.137], [1.591, 0.919, 3.764], [1.591, 0.919, 0.627], [0.0, 1.837, 6.274], [0.0, 1.837, 8.156], [1.591, 0.919, 8.783], [1.591, 0.919, 5.646], [-1.591, 4.593, 1.255], [-1.591, 4.593, 3.137], [0.0, 3.674, 3.764], [0.0, 3.674, 0.627], [-1.591, 4.593, 6.274], [-1.591, 4.593, 8.156], [0.0, 3.674, 8.783], [0.0, 3.674, 5.646], [3.182, 1.837, 1.255], [3.182, 1.837, 3.137], [4.773, 0.919, 3.764], [4.773, 0.919, 0.627], [3.182, 1.837, 6.274], [3.182, 1.837, 8.156], [4.773, 0.919, 8.783], [4.773, 0.919, 5.646], [1.591, 4.593, 1.255], [1.591, 4.593, 3.137], [3.182, 3.674, 3.764], [3.182, 3.674, 0.627], [1.591, 4.593, 6.274], [1.591, 4.593, 8.156], [3.182, 3.674, 8.783], [3.182, 3.674, 5.646]]}, "structure_after_relaxing": {"cell_A": [[6.364, 0.0, 0.0], [-3.182, 5.511, 0.0], [0.0, 0.0, 10.066]], "symbols": ["Al", "N", "Al", "N", "Ga", "N", "Al", "N", "Ga", "N", "Al", "N", "Al", "N", "Ga", "N", "Al", "N", "Ga", "N", "Al", "N", "Ga", "N", "Ga", "N", "Al", "N", "Al", "N", "Ga", "N"], "positions_A": [[0.008, 1.834, 1.248], [0.039, 1.856, 3.154], [1.594, 0.922, 3.758], [1.594, 0.955, 0.634], [0.009, 1.836, 6.264], [0.036, 1.815, 8.214], [1.596, 0.917, 8.791], [1.628, 0.901, 5.65], [-1.592, 4.598, 1.264], [-1.593, 4.593, 3.229], [-0.002, 3.669, 3.766], [-0.003, 3.639, 0.668], [-1.591, 4.597, 6.245], [-1.592, 4.638, 8.152], [-0.004, 3.68, 8.779], [-0.002, 3.709, 5.663], [3.175, 1.836, 1.251], [3.143, 1.86, 3.15], [4.77, 0.926, 3.756], [4.771, 0.957, 0.694], [3.175, 1.838, 6.261], [3.143, 1.815, 8.158], [4.765, 0.919, 8.789], [4.739, 0.904, 5.709], [1.593, 4.589, 1.264], [1.594, 4.55, 3.217], [3.184, 3.667, 3.775], [3.185, 3.636, 0.659], [1.592, 4.587, 6.244], [1.59, 4.594, 8.14], [3.184, 3.674, 8.77], [3.185, 3.669, 5.682]]}}, "second_layer": {"material": "GaN", "cell": "four atoms", "unstrained_a_by_Vegards_law_A": 3.182, "mean_strain_in_plane_percent": 0.0, "strain_along_growth_axis_percent": -0.0, "mean_tensile_stress_in_plane_GPa": 0.0, "mean_bond_lengths_A": {"Ga–N": 1.947}, "band_gap_eV": {"HSE06": 3.224, "HSE06 with spin–orbit coupling": 3.223}, "HSE06_valleys_above_conduction_edge_eV": {"Γ": [-0.0], "U": [2.18, 2.18, 2.18], "K": [3.11], "M": [3.15, 3.15, 3.15]}, "r2SCAN_splitting_of_top_two_valence_bands_eV": 0.004, "structure_before_relaxing": {"cell_A": [[3.182, 0.0, 0.0], [-1.591, 2.756, 0.0], [0.0, 0.0, 5.181]], "symbols": ["Ga", "N", "Ga", "N"], "positions_A": [[0.0, 1.837, 1.295], [0.0, 1.837, 3.238], [1.591, 0.919, 3.886], [1.591, 0.919, 0.648]]}, "structure_after_relaxing": {"cell_A": [[3.182, 0.0, 0.0], [-1.591, 2.756, 0.0], [0.0, 0.0, 5.181]], "symbols": ["Ga", "N", "Ga", "N"], "positions_A": [[0.0, 1.837, 1.291], [0.0, 1.837, 3.243], [1.591, 0.919, 3.881], [1.591, 0.919, 0.652]]}}, "superlattice_before_relaxing": {"cell_A": [[6.364, 0.0, 0.0], [-3.182, 5.511, 0.0], [0.0, 0.0, 30.642]], "symbols": ["Al", "N", "Al", "N", "Ga", "N", "Al", "N", "Ga", "N", "Al", "N", "Al", "N", "Ga", "N", "Al", "N", "Ga", "N", "Al", "N", "Ga", "N", "Ga", "N", "Al", "N", "Al", "N", "Ga", "N", "Al", "N", "Al", "N", "Ga", "N", "Al", "N", "Al", "N", "Ga", "N", "Ga", "N", "Al", "N", "Ga", "N", "Ga", "N", "Ga", "N", "Ga", "N", "Ga", "N", "Ga", "N", "Ga", "N", "Ga", "N", "Ga", "N", "Ga", "N", "Ga", "N", "Ga", "N", "Ga", "N", "Ga", "N", "Ga", "N", "Ga", "N", "Ga", "N", "Ga", "N", "Ga", "N", "Ga", "N", "Ga", "N", "Ga", "N", "Ga", "N", "Ga", "N"], "positions_A": [[0.008, 1.834, 1.248], [0.039, 1.856, 3.154], [1.594, 0.922, 3.758], [1.594, 0.955, 0.634], [0.009, 1.836, 6.264], [0.036, 1.815, 8.214], [1.596, 0.917, 8.791], [1.628, 0.901, 5.65], [-1.592, 4.598, 1.264], [-1.593, 4.593, 3.229], [-0.002, 3.669, 3.766], [-0.003, 3.639, 0.668], [-1.591, 4.597, 6.245], [-1.592, 4.638, 8.152], [-0.004, 3.68, 8.779], [-0.002, 3.709, 5.663], [3.175, 1.836, 1.251], [3.143, 1.86, 3.15], [4.77, 0.926, 3.756], [4.771, 0.957, 0.694], [3.175, 1.838, 6.261], [3.143, 1.815, 8.158], [4.765, 0.919, 8.789], [4.739, 0.904, 5.709], [1.593, 4.589, 1.264], [1.594, 4.55, 3.217], [3.184, 3.667, 3.775], [3.185, 3.636, 0.659], [1.592, 4.587, 6.244], [1.59, 4.594, 8.14], [3.184, 3.674, 8.77], [3.185, 3.669, 5.682], [0.008, 1.834, 11.314], [0.039, 1.856, 13.221], [1.594, 0.922, 13.824], [1.594, 0.955, 10.701], [-1.592, 4.598, 11.33], [-1.593, 4.593, 13.295], [-0.002, 3.669, 13.832], [-0.003, 3.639, 10.734], [3.175, 1.836, 11.317], [3.143, 1.86, 13.217], [4.77, 0.926, 13.823], [4.771, 0.957, 10.761], [1.593, 4.589, 11.33], [1.594, 4.55, 13.284], [3.184, 3.667, 13.842], [3.185, 3.636, 10.725], [0.0, 1.837, 16.39], [-0.0, 1.837, 18.342], [1.591, 0.919, 18.981], [1.591, 0.919, 15.752], [0.0, 1.837, 21.571], [-0.0, 1.837, 23.523], [1.591, 0.919, 24.162], [1.591, 0.919, 20.933], [0.0, 1.837, 26.752], [-0.0, 1.837, 28.704], [1.591, 0.919, 29.342], [1.591, 0.919, 26.114], [-1.591, 4.593, 16.39], [-1.591, 4.593, 18.342], [-0.0, 3.674, 18.981], [0.0, 3.674, 15.752], [-1.591, 4.593, 21.571], [-1.591, 4.593, 23.523], [-0.0, 3.674, 24.162], [0.0, 3.674, 20.933], [-1.591, 4.593, 26.752], [-1.591, 4.593, 28.704], [-0.0, 3.674, 29.342], [0.0, 3.674, 26.114], [3.182, 1.837, 16.39], [3.182, 1.837, 18.342], [4.773, 0.919, 18.981], [4.773, 0.919, 15.752], [3.182, 1.837, 21.571], [3.182, 1.837, 23.523], [4.773, 0.919, 24.162], [4.773, 0.919, 20.933], [3.182, 1.837, 26.752], [3.182, 1.837, 28.704], [4.773, 0.919, 29.342], [4.773, 0.919, 26.114], [1.591, 4.593, 16.39], [1.591, 4.593, 18.342], [3.182, 3.674, 18.981], [3.182, 3.674, 15.752], [1.591, 4.593, 21.571], [1.591, 4.593, 23.523], [3.182, 3.674, 24.162], [3.182, 3.674, 20.933], [1.591, 4.593, 26.752], [1.591, 4.593, 28.704], [3.182, 3.674, 29.342], [3.182, 3.674, 26.114]]}, "superlattice_after_relaxing": {"cell_A": [[6.364, 0.0, 0.0], [-3.182, 5.511, 0.0], [0.0, 0.0, 30.642]], "symbols": ["Al", "N", "Al", "N", "Ga", "N", "Al", "N", "Ga", "N", "Al", "N", "Al", "N", "Ga", "N", "Al", "N", "Ga", "N", "Al", "N", "Ga", "N", "Ga", "N", "Al", "N", "Al", "N", "Ga", "N", "Al", "N", "Al", "N", "Ga", "N", "Al", "N", "Al", "N", "Ga", "N", "Ga", "N", "Al", "N", "Ga", "N", "Ga", "N", "Ga", "N", "Ga", "N", "Ga", "N", "Ga", "N", "Ga", "N", "Ga", "N", "Ga", "N", "Ga", "N", "Ga", "N", "Ga", "N", "Ga", "N", "Ga", "N", "Ga", "N", "Ga", "N", "Ga", "N", "Ga", "N", "Ga", "N", "Ga", "N", "Ga", "N", "Ga", "N", "Ga", "N", "Ga", "N"], "positions_A": [[0.003, 1.837, 1.26], [0.036, 1.859, 3.159], [1.594, 0.923, 3.758], [1.59, 0.958, 0.672], [0.01, 1.836, 6.269], [0.036, 1.816, 8.214], [1.597, 0.917, 8.794], [1.629, 0.901, 5.646], [-1.592, 4.592, 1.265], [-1.593, 4.591, 3.225], [-0.002, 3.672, 3.773], [-0.002, 3.633, 0.653], [-1.591, 4.599, 6.251], [-1.592, 4.639, 8.151], [-0.004, 3.681, 8.785], [-0.001, 3.711, 5.664], [3.179, 1.838, 1.256], [3.145, 1.862, 3.15], [4.769, 0.926, 3.765], [4.773, 0.96, 0.682], [3.174, 1.838, 6.265], [3.143, 1.815, 8.157], [4.765, 0.92, 8.797], [4.738, 0.904, 5.711], [1.592, 4.589, 1.259], [1.593, 4.551, 3.211], [3.184, 3.668, 3.78], [3.184, 3.634, 0.648], [1.592, 4.588, 6.254], [1.59, 4.595, 8.142], [3.184, 3.673, 8.775], [3.184, 3.67, 5.681], [0.009, 1.834, 11.318], [0.04, 1.856, 13.216], [1.591, 0.923, 13.831], [1.594, 0.956, 10.698], [-1.592, 4.6, 11.335], [-1.591, 4.594, 13.296], [-0.001, 3.666, 13.835], [-0.003, 3.638, 10.733], [3.174, 1.834, 11.324], [3.143, 1.857, 13.22], [4.774, 0.925, 13.831], [4.771, 0.958, 10.761], [1.592, 4.59, 11.334], [1.592, 4.551, 13.281], [3.183, 3.667, 13.838], [3.186, 3.634, 10.726], [0.006, 1.838, 16.388], [0.003, 1.837, 18.344], [1.591, 0.916, 18.976], [1.591, 0.92, 15.725], [-0.0, 1.837, 21.566], [-0.0, 1.838, 23.525], [1.591, 0.919, 24.157], [1.591, 0.917, 20.934], [-0.0, 1.837, 26.749], [-0.001, 1.836, 28.706], [1.591, 0.923, 29.349], [1.591, 0.92, 26.115], [-1.591, 4.592, 16.37], [-1.591, 4.592, 18.333], [-0.001, 3.674, 18.973], [-0.001, 3.668, 15.727], [-1.591, 4.592, 21.569], [-1.591, 4.593, 23.527], [0.0, 3.675, 24.16], [-0.0, 3.674, 20.932], [-1.591, 4.596, 26.751], [-1.591, 4.597, 28.711], [-0.001, 3.673, 29.34], [0.0, 3.676, 26.12], [3.176, 1.838, 16.388], [3.18, 1.837, 18.344], [4.773, 0.916, 18.97], [4.773, 0.92, 15.778], [3.183, 1.837, 21.566], [3.182, 1.838, 23.525], [4.773, 0.919, 24.157], [4.773, 0.918, 20.93], [3.182, 1.836, 26.749], [3.183, 1.835, 28.706], [4.773, 0.924, 29.352], [4.773, 0.919, 26.115], [1.591, 4.584, 16.378], [1.591, 4.589, 18.338], [3.183, 3.674, 18.973], [3.183, 3.668, 15.729], [1.591, 4.592, 21.566], [1.591, 4.593, 23.525], [3.182, 3.675, 24.16], [3.183, 3.674, 20.932], [1.591, 4.596, 26.753], [1.59, 4.598, 28.715], [3.183, 3.673, 29.337], [3.182, 3.676, 26.12]]}, "run_times": ["r²SCAN+rVV10 relaxation of a strained layer in VASP, 2 runs (4 to 32 atoms): 84 to 1,131 s each on 16 vCPUs (AMD EPYC, Intel Xeon).", "r²SCAN and HSE06 levels of a strained layer in VASP, 2 runs (4 to 32 atoms): 319 to 1,163 s each on 16 vCPUs (AMD EPYC, Intel Xeon).", "r²SCAN levels of a strained layer, without and with spin–orbit coupling, in VASP, 2 runs (4 to 32 atoms): 88 to 733 s each on 16 vCPUs (AMD EPYC).", "r²SCAN relaxation of the superlattice in VASP, 2 runs (96 atoms): 1,612 to 2,029 s each on 60 vCPUs (AMD EPYC, Intel Xeon)."]}